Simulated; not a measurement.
{"formula": "La2Pt6Ge", "space_group": "C2/m", "property": "orbital make-up of the electronic states", "method": {"name": "r²SCAN, with Löwdin's projections of the states", "program": "our DFT code", "known_error": "In our tests on 61 crystals, our DFT code and VASP agreed within 0.05 eV on a centre and 1 point on a share nine times in ten, but another choice of orbitals often changes a share by 10 to 60% of itself, and typically moves a centre by 0.1 eV, or by 0.3 for an early metal's d and 0.7 for a metal's p."}, "notes": ["Our DFT code projects the states on free atoms' orbitals, made orthogonal by Löwdin's method, and our own script averages over energy, so counts and shares are approximate.", "A shell's centre is the mean energy of the middle 80% of its filled states, over all its element's atoms, and its marks are the means around their 10% and 90% points. Its count includes its share of the bonds, so a formally empty shell has one too.", "Energies are from the Fermi level, and states are counted down to −12 eV, or −17 for La 5d, Ge 4s and Ge 4p. A shell may have gaps between its marks, so its centre is a mean and needn't be a level. Weight in a distant band can pull a mark far out, and the centre too.", "Densities of states are of both spins, and are converged to about 5%, except beside narrow peaks and in dips. Those at the Fermi level are averaged over about 0.1 eV, so beside a steep edge they take in its tail.", "The rest of the states lies in shells that aren't named, such as most elements' outer s, or in no orbital, as between the atoms. Most metals' empty p shells aren't projected on, so their neighbours' counts and shares take in part of that weight.", "The d shell of La is wide enough to take in part of the neighbours' states, so its weight in the filled states and at the Fermi level can be too high.", "The f shell of La is empty in the free atom, so its count is mixed in from other states, and its weight in the filled states and at the Fermi level depends much on the projection.", "These states are calculated without spin–orbit coupling, which would split Pt 5d."], "structure": {"cell": {"a": 9.861, "b": 5.704, "c": 6.31, "beta": 103.96}, "sites": [["La", "4i", 0.3603, 0, 0.156], ["Pt", "4i", 0.1192, 0, 0.6922], ["Pt", "8j", 0.138, 0.2542, 0.313], ["Ge", "2a", 0, 0, 0]], "relaxed_in": "r²SCAN", "starting_structure": "a calculated one from the Alexandria database"}, "values": {"filled_shells": {"La 5d": {"electrons_per_atom": 2.1, "centre_eV": -3.47, "lower_mark_eV": -6.5, "upper_mark_eV": -0.9}, "La 4f": {"electrons_per_atom": 0.2, "centre_eV": -2.66, "lower_mark_eV": -4.9, "upper_mark_eV": -0.8}, "Pt 5d": {"electrons_per_atom": 9.0, "centre_eV": -3.39, "lower_mark_eV": -5.4, "upper_mark_eV": -1.5}, "Ge 4s": {"electrons_per_atom": 1.3, "centre_eV": -9.88, "lower_mark_eV": -10.7, "upper_mark_eV": -3.6}, "Ge 4p": {"electrons_per_atom": 2.7, "centre_eV": -4.45, "lower_mark_eV": -7.0, "upper_mark_eV": -1.1}}, "states_at_the_fermi_level_per_eV_per_atom": 0.39, "mean_states_per_eV_per_atom_in_ranges_from_the_fermi_level": {"−1.5 to 0 eV": 0.54, "−0.3 to 0 eV": 0.47, "0 to 0.3 eV": 0.34, "0 to 1.5 eV": 0.44}, "shares_at_the_fermi_level_percent": {"Pt 5d": 42, "La 5d": 17, "Ge 4p": 10, "Ge 4s": 3, "La 4f": 2, "the rest": 26}, "states_at_the_fermi_level_per_eV_per_atom_of_its_element": {"La 5d": 0.29, "La 4f": 0.043, "Pt 5d": 0.24, "Ge 4s": 0.1, "Ge 4p": 0.36}}, "ground_state": {"method": "r²SCAN", "program": "our DFT code", "energy_above_hull_meV_per_atom": 33, "magnetic_order": "none"}, "notes_on_the_results": {"notes": ["Within 1.5 eV of the Fermi level the density of states, per eV and atom and averaged over about 0.1 eV, is highest (1.15) at −1.45 eV. Within 1.5 eV of the Fermi level it is lowest (0.30) at −0.70 eV."]}, "run_times": {"this_property": ["Our DFT code, r²SCAN single point with density of states (9 atoms, 294 k-points, 2,156-point k-mesh for the density of states): 46 s on 16 vCPUs (AMD EPYC)."]}}